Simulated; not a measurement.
{"formula": "TlHgVO5", "space_group": "C2/c", "property": "Bader charges", "method": {"name": "r²SCAN, with Bader's analysis of the density", "program": "our DFT code", "known_error": "In our tests on over 100 crystals, our DFT code's and VASP's mean charges of an element differed by 0.01 e in the median, and by about 0.3 e at most, in perchlorates, where our DFT code's match a calculation with all the electrons."}, "notes": ["Sites are numbered by element in the order of the structure's list, and are given only where an element's atoms differ by 0.05 e or more.", "A Bader charge is not an oxidation state: in a salt it's usually smaller, and in an alloy it also counts how the atoms share the space.", "Our own script averages the atoms' charges, and gives any maximum of the density on a bond between two like atoms of a non-metal or metalloid to those atoms.", "The values leave out spin–orbit coupling.", "The remaining notes are on the crystal's structure and ground state.", "The gap in r²SCAN is typically 20 to 30% too narrow, by our tests."], "caution": "The crystal's structure or ground state is in some doubt; see the notes after the results.", "values": {"mean_charges_e": {"Tl": 1.76, "Hg": 1.14, "V": 2.25, "O": -1.03}, "charges_of_unlike_sites_e": {"O1": -0.98, "O2": -1.03, "O3": -1.05}, "mean_basin_volumes_Å3": {"Tl": 15.4, "Hg": 20.4, "V": 7.6, "O": 15.0}}, "structure": {"cell": {"a": 7.517, "b": 9.014, "c": 7.619, "beta": 113.47}, "sites": [["Tl", "4a", 0, 0, 0], ["Hg", "4e", 0, 0.3331, 0.25], ["V", "4e", 0, 0.6606, 0.25], ["O", "4e", 0, 0.1039, 0.25], ["O", "8f", 0.1009, 0.2291, 0.6342], ["O", "8f", 0.1719, 0.4555, 0.9122]], "relaxed_in": "r²SCAN", "starting_structure": "a calculated one from the Alexandria database"}, "ground_state": {"method": "r²SCAN", "program": "our DFT code", "energy_above_hull_meV_per_atom": 37, "magnetic_order": "none"}, "notes_on_the_results": {"notes": ["The remaining notes are on the crystal's structure and ground state.", "The crystal's relaxation moved far from the starting structure."]}, "run_times": {"this_property": ["Our DFT code, r²SCAN single point with Bader charges (16 atoms, 175 k-points): 13 s on 16 vCPUs (Intel Xeon)."]}}